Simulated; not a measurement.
{"formula": "VPt6Ag", "space_group": "P4/mmm", "property": "magnetic moments under pressure", "method": {"name": "r²SCAN, from cells of slightly less and more volume with the shape and atoms relaxed, at 0 K", "program": "dft", "known_error": "In our tests of r²SCAN on three strongly magnetic metals, the net moment's fall with pressure was within 12% of the measured one in two of them, but three times too small in YFe₂, and in 29 crystals whose d ln m/d ln V was 1 or more, another meta-GGA found no magnetic order in half, and typically differed by a factor of two in the rest."}, "notes": ["The values leave out spin–orbit coupling.", "The remaining notes are on the crystal's structure and ground state.", "r²SCAN can give a metal moments that are too large, or that the real one lacks, and can choose the wrong order."], "values": {"log_moment_slope_with_log_volume": 3.7, "hydrostatic_bulk_modulus_GPa": 237}, "structure": {"cell": {"a": 3.928, "c": 7.841}, "sites": [["V", "1a", 0, 0, 0], ["Pt", "1c", 0.5, 0.5, 0], ["Pt", "1d", 0.5, 0.5, 0.5], ["Pt", "4i", 0, 0.5, 0.2382], ["Ag", "1b", 0, 0, 0.5]], "relaxed_in": "r²SCAN", "starting_structure": "a calculated one from the Alexandria database"}, "ground_state": {"method": "r²SCAN", "program": "dft", "energy_above_hull_meV_per_atom": 9, "magnetic_order": "antiferromagnetic"}, "notes_on_the_results": {"notes": ["With 2% less and more volume (steps of 0.02 in ln V), and the shape and atoms relaxed, in the same magnetic order, the pressure changes by +5.00 and −4.46 GPa, which is a bulk modulus of 237 GPa. Each 1% of volume changes a by 0.32% and c by 0.36%.", "The integral of the spin density's size, which is 0.19 μB per atom, changes by −7.42% when squeezed and by +7.39% when stretched, so d ln m/d ln V is 3.70."]}, "run_times": {"this_property": ["r²SCAN relaxation in a fixed cell, 5 runs (16 atoms, 392 k-points, spin-polarised): from 25 s (1 step) to 49 s (3 steps) on 16 vCPUs (AMD EPYC), summing to 3.1 min."]}}